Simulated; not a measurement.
{"formula": "InS", "space_group": "R3m", "property": "point defect", "of": {"defect": "S vacancy", "site": ["S", "3a", 0, 0, 0.4959]}, "method": {"name": "r²SCAN+rVV10 supercell at one k-point, searched from several starting structures in PBEsol, corrected for its size, and set against HSE06's band edges", "program": "VASP 6.6.1, with our DFT code for the band edges and the permittivity, and pydefect 0.10.1 for the correction", "known_error": "Seven anion vacancies' levels were 0.6 eV from measured ones on average; formation energies were 0.5 eV off for Schottky and Frenkel pairs, nearly all in halides, and a like calculation of neutral oxygen vacancies was 0.8 eV off."}, "notes": ["Charges from +2 to −2 were calculated, in a supercell of 48 atoms whose images lie 11.4 Å apart. There, at one mean-value k-point, away from Γ, VASP relaxed 16 defect structures with PBEsol, and then, with r²SCAN+rVV10, the best at each charge that the defect held. A relaxation stops, often at its first step in the second functional, once it is predicted to gain under 4 meV more in the first or 8 meV in the second, and that gain is counted. One that runs out of steps may have up to 50 meV left. The size correction (after Kumagai and Oba) uses a static permittivity of 6.7 to 9.8 by axis. Of two sites it is on the one that is lowest at a charge of 0, by 0.03 eV in PBEsol. Its other charges were started only there, and on another site its levels may differ.", "The remaining notes are on the crystal's structure and ground state.", "The gap in r²SCAN+rVV10 is typically 20 to 30% too narrow, by our tests."], "caution": "Some of these results are doubtful; see the notes after them.", "structure": {"cell": {"a": 3.869, "c": 24.354}, "sites": [["In", "3a", 0, 0, 0], ["In", "3a", 0, 0, 0.1146], ["S", "3a", 0, 0, 0.2853], ["S", "3a", 0, 0, 0.4959]], "relaxed_in": "r²SCAN+rVV10", "starting_structure": "a calculated one from the Open Quantum Materials Database"}, "values": {"host_band_gap_eV": 1.66, "stable_charges": [0, -1], "transition_levels": [{"charges": "0/-1", "above_valence_band_eV": 1.48, "below_conduction_band_eV": 0.18}], "formation_energy_with_fermi_level_at_valence_band_top_eV": {"+2": 1.7, "0": 1.09, "-1": 2.57, "-2": 4.34}, "formation_energy_with_fermi_level_in_mid_gap_eV": 1.09, "growth_for_these_energies": {"favours_the_defect": "most", "chemical_potentials_from_elements_at_0_K_eV": {"S": -1.39}, "in_equilibrium_with": ["elemental In"]}, "opposite_growth": {"chemical_potentials_from_elements_at_0_K_eV": {"S": -1.09}, "in_equilibrium_with": ["solid In₂S₃ from the Materials Project"], "adds_to_formation_energy_eV": 0.29}, "unpaired_electrons": {"0": 0, "-1": 1}, "capture_of_a_carrier": {"charge_before": -1, "captures": "hole", "zero_phonon_line_eV": 1.48, "relaxation_energy_eV": 0.3, "mean_phonon_energy_meV": 19, "huang_rhys_factor": 15.6, "classical_barrier_to_nonradiative_capture_eV": 1.15, "emission_peak_if_radiative_eV": 1.18, "emission_width_at_300_K_eV": 0.3}}, "ground_state": {"method": "r²SCAN+rVV10", "program": "our DFT code", "energy_above_hull_meV_per_atom": 14, "magnetic_order": "none"}, "notes_on_the_results": {"notes": ["Aligned by the mean electrostatic potential, HSE06's valence-band top lies 0.27 eV below r²SCAN+rVV10's, and its conduction-band bottom 0.16 eV above r²SCAN+rVV10's, whose gap is 1.22 eV with the supercell's settings. Unless it is said below, a deep level stays put while those edges move, so its depth changes by that edge's shift.", "No positive state was found to be stable in the gap (though the crossing (+2/0) lies only 0.30 eV inside the valence band).", "At a charge of 0, its 3 nearest In (at first 2.52 Å away) move about 0.3 Å inwards. At a charge of −1, with one unpaired electron and 47% of the atoms' spin on three In, its 3 nearest In (at first 2.52 Å away) move by 0.3 to 0.5 Å inwards.", "At a charge of −1 the defect can capture a hole from the valence-band top, which frees 1.48 eV. The atoms then move, by 5.0 amu^½ Å in mass-weighted distance, and give 0.30 eV to phonons, so the emission peaks at 1.18 eV. Of that relaxation, 0.06 eV is the correction for the cell's size, mostly for the ions' polarisation beyond it. The motion and its forces are only those within the cell. By the forces that set off that motion, the phonons' mean energy is 19 meV, and so the Huang–Rhys factor is 16. That makes the band 0.18 eV wide at half its height in the cold, and 0.30 eV at 300 K. The two states' parabolas cross 1.1 eV up, which is the classical barrier to capture without light. Any error in HSE06's gap passes into these energies. Stiff modes rule the phonons' mean energy, so the Huang–Rhys factor is a lower bound. In our tests in GaN, this method's emission peaks were 0.15 to 0.9 eV too low.", "At a charge of +2, where it isn't stable, the last carriers may be the band's own, which only so small a cell holds near the defect.", "The remaining notes are on the crystal's structure and ground state.", "The crystal lies 14 meV per atom above another structure of this formula, a measured one (COD 1540925) in space group Pnnm."]}, "run_times": {"this_property": ["Our DFT code, r²SCAN single point, 2 runs (4 atoms): 6 s (100 k-points) and 9 s (432 k-points) on 4 vCPUs (AMD EPYC).", "Our DFT code, r²SCAN single point with band energies, 2 runs (4 atoms, 100 k-points): 6 s (bands at 3 k-points) and 9 s (bands at 82 k-points) on 4 vCPUs (AMD EPYC).", "Our DFT code, HSE06 single point with band energies (4 atoms, 196 k-points, bands at 1 k-point): 36 s on 16 vCPUs (AMD EPYC).", "Our DFT code, r²SCAN single point with band energies (4 atoms, 256 k-points, bands at 4 k-points): 6 s on 4 vCPUs (AMD EPYC).", "Our DFT code, r²SCAN DFPT Γ-point phonons, permittivity and Born charges with their ground state (4 atoms, 256 k-points, 1,372-point k-mesh for the density and further k-points of its own for the field's response): 35 s on 16 vCPUs (AMD EPYC).", "pydefect, finite-size charge corrections, 16 runs: 2 to 3 s each on 4 vCPUs, summing to 40 s.", "Its runs, timed or not, include those on the perfect crystal, and any on an element, but not those behind its hull of competing phases."]}}